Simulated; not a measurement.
{"formula": "KPaGeO5", "space_group": "C2/c", "property": "refractive index and optical absorption", "method": {"name": "r²SCAN by independent particles, moved to HSE06's gap, without excitons, local fields, phonons or spin–orbit coupling", "program": "dft", "known_error": "In our tests on 54 crystals with direct gaps over 1.2 eV, it missed the refractive index measured below the gap by 3% on average, while Abbe numbers were about a quarter too high, and absorption near the edge was often only half the measured."}, "notes": ["If p, d or f levels of Pa form a band edge, spin–orbit coupling mixes them, which can brighten a weak or forbidden transition, though not one that parity forbids. r²SCAN misplaces the f levels of Pa, so the transitions from or to them are unreliable.", "The onsets share the error of HSE06's gap. In our three tests on gaps that end in an empty f level, HSE06 without spin–orbit coupling lay 0 to 1.1 eV above the measured optical gap.", "Coordinates of k are in the reciprocal axes of the conventional cell.", "The remaining notes are on the crystal's structure and ground state.", "Few compounds of Pa have been made, so a missing competing phase is likelier than usual.", "Where empty 5f levels set the gap, that in r²SCAN can be far narrower than a hybrid functional's, and we haven't tested it against measurement.", "With spin–orbit coupling a gap in r²SCAN is usually too narrow, so it needn't be nearer the real one than the gap without."], "caution": "Some of these results are doubtful; see the notes after them.", "structure": {"cell": {"a": 7.373, "b": 9.701, "c": 8.026, "beta": 114.9}, "sites": [["K", "4e", 0, 0.3343, 0.25], ["Pa", "4a", 0, 0, 0], ["Ge", "4e", 0, 0.6852, 0.25], ["O", "4e", 0, 0.0675, 0.25], ["O", "8f", 0.088, 0.2088, 0.621], ["O", "8f", 0.1903, 0.425, 0.8963]], "relaxed_in": "r²SCAN", "starting_structure": "a calculated one from the Alexandria database"}, "values": {"refractive_index_at_long_wavelengths": 1.78, "electronic_permittivity": 3.16, "refractive_index_at_589_nm": 1.8, "refractive_index_at_589_nm_by_polarisation": {"at 14° from a": 1.78, "along b": 1.8, "at 11° from c": 1.84}, "birefringence_at_long_wavelengths": 0.057, "birefringence_at_589_nm": 0.06, "abbe_number": 43, "onset_of_direct_absorption_at_1_per_μm_eV": 5.7, "onset_above_band_gap_eV": 0.39, "onset_of_direct_absorption_at_10_per_μm_eV": 6.01, "direct_absorption_at_589_nm_per_μm": 0, "efficiency_of_an_ideal_solar_cell_0.5_μm_thick_by_direct_absorption_percent": 0.0}, "ground_state": {"method": "r²SCAN", "program": "dft", "energy_above_hull_meV_per_atom": 14, "magnetic_order": "none"}, "notes_on_the_results": {"notes": ["Every transition is moved up by 1.65 eV, which makes the least direct gap 5.32 eV, as in HSE06. That is also its band gap, to within 0.02 eV.", "The transition across r²SCAN's least direct gap, at a point near k = (0.43, 0.02, 0.02), is forbidden or nearly so: its Kane energy 2|p|²/m is under 0.01 eV. No transition at that point up to 3.0 eV higher has a mean Kane energy of 1 eV.", "Direct absorption that is under 1 per μm, but can still matter in a thick piece, begins at the least direct gap of 5.32 eV.", "The polarisations' onsets lie close together: their spread, from where one reaches 1 per μm to where all do, is 0.06 eV.", "Up to 12 eV, the mean ε₂, smoothed by 0.1 eV, has peaks of 2.8 at 8.0 eV and 3.7 at 9.4 eV.", "Spin–orbit coupling, which is left out, narrows the least direct gap by 0.36 eV, and may move the onsets by as much."]}, "run_times": {"this_property": ["HSE06 single point with band energies (16 atoms, 3×3×3 k-mesh, bands at 6 k-points): 60 s on 16 vCPUs (AMD EPYC).", "r²SCAN single point with independent-particle optics (16 atoms, 63 k-points, 144 bands, k·p interpolation between the k-points): 1.8 min on 4 vCPUs (Intel Xeon).", "r²SCAN single point with independent-particle optics (16 atoms, 63 k-points, 1 k-point for the optics, 54 empty bands): 41 s on 4 vCPUs (Intel Xeon).", "Together these used 26 vCPU-minutes."]}}